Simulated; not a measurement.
{"material": "amorphous Zn₀.₉Zr₀.₁O₁.₁ on GaN", "family": "amorphous insulators on GaN and silicon carbide", "design": {"channel": "GaN", "host": "Zn", "guest": "Zr", "share": 0.1, "nitrogen": 0}, "what": "one cell of amorphous Zn₀.₉Zr₀.₁O₁.₁", "formula": "Zn58Zr6O70", "method": "Quenched from the melt with the learned potential PET-MAD, which also gave the vibrations, and relaxed with its cell in r²SCAN (our DFT code). The gap with vibrations is from one snapshot, so its difference from the gap at rest is noisy. A gap is at Γ. It passes over one filled level for every 20 anions, and up to as many empty ones that are spread over fewer than ten atoms. The optical permittivity is from r²SCAN in VASP.", "check_against_measurements": {"summary": "Barriers for holes were compared with 18 photoemission values from three groups, mostly of simple oxides on GaN. A change of insulator within one group's values was 0.63 eV off, against 1.03 eV for predicting no change, but among the metal oxides alone it was hardly better than predicting no change. Barriers for electrons failed the same check (1.6 eV off, no better than no change), and oxynitrides, the interface's own dipole and the other properties are unchecked.", "properties": {"barrier for holes": {"bar": "missed, with an error in a change of 0.63 eV, where 0.5 was allowed and predicting no change gives 1.03", "least_change_taken_as_resolved": "0.65 eV"}}, "failed": {"barrier for electrons": "an error in a change of 1.63 eV, against a bar of 0.50 and 1.60 for predicting no change"}}, "known_limit": "Against 12 measured cases on GaN and SiC, ten of this method's conduction edges were within about 0.8 eV, as often high as low. MgO's was about 3 eV too low, and that of an oxide of Al and Ti 1.5 eV too high. So a change in the barrier for electrons between insulators was no better than predicting none.", "caveats": ["By our own rule, a cell is partly crystallised if its cations' strongest Bragg peak is over half a perfect crystal's. Glassy ones have 0.15 to 0.4 of it, and some lie between.", "The hybrid's gaps of these glasses can miss those of real films by about 2 eV either way. Silica's is 9.9 eV against a measured 8.9 (Afanas'ev and Stesmans, 2000), and MgO's barriers on GaN are 2.3 eV for holes and 0.1 for electrons, against a measured 1.2 and 2.8 (Supardan and colleagues, 2019)."], "quench_ps": 15.3, "partly_crystallised": false, "density_g_cm3": 5.512, "optical_permittivity_zz": 4.18, "gap_ev": {"r2scan": 1.768, "hse06": 2.973, "dielectric_dependent_pbe0": 3.595, "dielectric_dependent_pbe0_with_vibrations": 3.387}, "cations": {"Zn": {"anions_around": 4.103, "median_bond_angstrom": 1.993}, "Zr": {"anions_around": 6.0, "median_bond_angstrom": 2.139}}, "largest_force_left_ev_angstrom": 0.04, "structure_from_learned_potential": {"lattice_angstrom": [[11.797, 0.0, 0.0], [0.0, 11.797, 0.0], [0.0, 0.0, 11.797]], "sites_fractional": [["Zn", 0.2627, 0.0403, 0.5444], ["O", 0.0919, 0.2468, 0.1184], ["Zr", 0.8643, 0.4065, 0.153], ["Zn", 0.1647, 0.886, 0.2572], ["Zn", 0.0501, 0.2768, 0.957], ["O", 0.6533, 0.9057, 0.5037], ["O", 0.5596, 0.2682, 0.3207], ["O", 0.5744, 0.9649, 0.7639], ["O", 0.1409, 0.986, 0.6528], ["O", 0.415, 0.0932, 0.5936], ["Zn", 0.2284, 0.6621, 0.1284], ["O", 0.3848, 0.5629, 0.5129], ["Zn", 0.6367, 0.121, 0.7747], ["Zn", 0.5631, 0.3495, 0.8775], ["Zn", 0.44, 0.7149, 0.5735], ["O", 0.7237, 0.1538, 0.417], ["Zn", 0.5986, 0.6194, 0.7662], ["Zn", 0.8598, 0.2324, 0.4592], ["Zn", 0.4083, 0.1038, 0.9384], ["O", 0.7793, 0.0937, 0.8632], ["Zn", 0.1791, 0.819, 0.6539], ["Zn", 0.0476, 0.4393, 0.3956], ["O", 0.3566, 0.8173, 0.6689], ["O", 0.3401, 0.9904, 0.1733], ["Zn", 0.3936, 0.3104, 0.3247], ["Zn", 0.7776, 0.1311, 0.024], ["O", 0.8052, 0.8372, 0.724], ["Zn", 0.3948, 0.4757, 0.7956], ["Zn", 0.0492, 0.768, 0.8533], ["O", 0.1962, 0.7155, 0.5265], ["Zn", 0.9118, 0.8318, 0.5876], ["O", 0.1965, 0.8356, 0.8325], ["O", 0.6338, 0.2036, 0.6317], ["O", 0.4519, 0.9509, 0.9819], ["O", 0.509, 0.1987, 0.8472], ["Zn", 0.8379, 0.6754, 0.7576], ["O", 0.824, 0.5653, 0.6319], ["Zn", 0.9864, 0.9929, 0.358], ["O", 0.8892, 0.0163, 0.09], ["O", 0.3142, 0.3395, 0.7274], ["O", 0.1464, 0.8133, 0.1114], ["Zn", 0.9933, 0.3624, 0.6249], ["O", 0.7724, 0.5275, 0.0715], ["O", 0.5053, 0.7236, 0.86], ["O", 0.5412, 0.4662, 0.7224], ["O", 0.2864, 0.1911, 0.2868], ["O", 0.6539, 0.0701, 0.1254], ["O", 0.3255, 0.2188, 0.028], ["Zn", 0.5041, 0.9825, 0.135], ["Zn", 0.9597, 0.1453, 0.1891], ["Zn", 0.1409, 0.2221, 0.3688], ["O", 0.8328, 0.7282, 0.4674], ["O", 0.4516, 0.4408, 0.9584], ["Zn", 0.0132, 0.5096, 0.9096], ["Zn", 0.3019, 0.5251, 0.3638], ["Zn", 0.4372, 0.4892, 0.1241], ["O", 0.7694, 0.4526, 0.2921], ["Zn", 0.0026, 0.5898, 0.6243], ["Zn", 0.892, 0.1744, 0.7814], ["Zn", 0.8319, 0.928, 0.863], ["O", 0.2363, 0.664, 0.2995], ["Zr", 0.5466, 0.1783, 0.4873], ["O", 0.9077, 0.3859, 0.4789], ["Zn", 0.1503, 0.4004, 0.179], ["O", 0.0043, 0.456, 0.2262], ["O", 0.173, 0.1805, 0.5252], ["O", 0.9201, 0.3855, 0.9805], ["Zn", 0.2955, 0.3752, 0.987], ["Zn", 0.4175, 0.9618, 0.7093], ["O", 0.2692, 0.4924, 0.1166], ["O", 0.0921, 0.0328, 0.2151], ["O", 0.3312, 0.719, 0.0107], ["Zn", 0.616, 0.421, 0.347], ["Zn", 0.7738, 0.0005, 0.4541], ["O", 0.1859, 0.0165, 0.9989], ["Zn", 0.8043, 0.6878, 0.9992], ["Zn", 0.6689, 0.7392, 0.4817], ["O", 0.9913, 0.5809, 0.454], ["O", 0.9262, 0.2123, 0.6288], ["O", 0.7193, 0.3375, 0.8243], ["O", 0.1991, 0.3905, 0.3458], ["O", 0.5044, 0.0534, 0.3771], ["O", 0.1488, 0.4068, 0.9234], ["Zn", 0.5516, 0.899, 0.3713], ["Zn", 0.5758, 0.8723, 0.9032], ["O", 0.1514, 0.4333, 0.5759], ["Zn", 0.5007, 0.646, 0.3075], ["O", 0.7298, 0.6096, 0.863], ["Zn", 0.0334, 0.0946, 0.5807], ["Zn", 0.6532, 0.8633, 0.6661], ["O", 0.0111, 0.4732, 0.7446], ["Zn", 0.0934, 0.6899, 0.3959], ["Zn", 0.2962, 0.7841, 0.4122], ["Zn", 0.49, 0.6827, 0.013], ["O", 0.9828, 0.1701, 0.3586], ["Zn", 0.7804, 0.4597, 0.9094], ["O", 0.046, 0.1603, 0.8428], ["O", 0.9492, 0.6589, 0.9142], ["Zn", 0.2922, 0.8798, 0.0308], ["Zn", 0.175, 0.4305, 0.7606], ["O", 0.3114, 0.0623, 0.8026], ["Zn", 0.8781, 0.779, 0.3185], ["Zn", 0.0351, 0.9322, 0.059], ["Zn", 0.242, 0.5753, 0.599], ["O", 0.7283, 0.8532, 0.9768], ["O", 0.458, 0.7665, 0.407], ["O", 0.4504, 0.47, 0.2927], ["Zr", 0.2254, 0.1252, 0.1293], ["Zn", 0.4971, 0.4546, 0.5582], ["Zr", 0.7496, 0.911, 0.1504], ["O", 0.2489, 0.9416, 0.4054], ["Zn", 0.2667, 0.3141, 0.5631], ["O", 0.5947, 0.8696, 0.2159], ["O", 0.657, 0.6184, 0.3696], ["O", 0.032, 0.829, 0.3415], ["O", 0.8242, 0.9447, 0.3033], ["O", 0.6607, 0.4303, 0.5142], ["Zn", 0.3528, 0.042, 0.3306], ["O", 0.8081, 0.7417, 0.171], ["O", 0.9268, 0.9815, 0.5194], ["O", 0.5426, 0.6197, 0.1476], ["Zn", 0.3881, 0.1961, 0.7277], ["O", 0.9942, 0.9239, 0.8895], ["O", 0.2768, 0.582, 0.7626], ["Zn", 0.3306, 0.7305, 0.8295], ["Zr", 0.1439, 0.0145, 0.8291], ["Zn", 0.6824, 0.3633, 0.6664], ["O", 0.4231, 0.31, 0.4973], ["O", 0.8151, 0.2374, 0.154], ["Zn", 0.7058, 0.6093, 0.2034], ["Zn", 0.6795, 0.1748, 0.253], ["O", 0.018, 0.7426, 0.6815], ["O", 0.5953, 0.708, 0.6266], ["Zr", 0.8087, 0.5395, 0.4679]]}, "structure_after_r2scan": {"lattice_angstrom": [[11.859, -0.267, -0.059], [-0.267, 11.766, -0.236], [-0.059, -0.236, 11.799]], "sites_fractional": [["Zn", 0.2641, 0.0366, 0.5454], ["O", 0.0932, 0.2423, 0.1171], ["Zr", 0.8621, 0.4092, 0.155], ["Zn", 0.1611, 0.8828, 0.2573], ["Zn", 0.0448, 0.276, 0.9591], ["O", 0.6592, 0.8964, 0.4999], ["O", 0.5645, 0.2698, 0.3225], ["O", 0.5796, 0.9701, 0.762], ["O", 0.1422, 0.9824, 0.6528], ["O", 0.4165, 0.0949, 0.5962], ["Zn", 0.2268, 0.6619, 0.127], ["O", 0.3837, 0.5609, 0.5095], ["Zn", 0.6414, 0.1322, 0.776], ["Zn", 0.5587, 0.3573, 0.8752], ["Zn", 0.4401, 0.7166, 0.5739], ["O", 0.7227, 0.1493, 0.4173], ["Zn", 0.5994, 0.6269, 0.7679], ["Zn", 0.8628, 0.2261, 0.4612], ["Zn", 0.4108, 0.1077, 0.9435], ["O", 0.7835, 0.098, 0.8629], ["Zn", 0.1814, 0.8161, 0.656], ["Zn", 0.0422, 0.4368, 0.3923], ["O", 0.3591, 0.8191, 0.6701], ["O", 0.3417, 0.9953, 0.1702], ["Zn", 0.4012, 0.3077, 0.3244], ["Zn", 0.7796, 0.1317, 0.0247], ["O", 0.8057, 0.8386, 0.7212], ["Zn", 0.395, 0.4819, 0.7949], ["Zn", 0.0489, 0.7665, 0.8555], ["O", 0.198, 0.7115, 0.527], ["Zn", 0.913, 0.8312, 0.587], ["O", 0.1968, 0.8349, 0.8321], ["O", 0.6377, 0.2088, 0.6318], ["O", 0.4515, 0.9546, 0.9787], ["O", 0.5111, 0.2, 0.8502], ["Zn", 0.8346, 0.6792, 0.7581], ["O", 0.8233, 0.5621, 0.6357], ["Zn", 0.9878, 0.9914, 0.3555], ["O", 0.8882, 0.0195, 0.0912], ["O", 0.314, 0.3364, 0.735], ["O", 0.1433, 0.8105, 0.1088], ["Zn", 0.0002, 0.3594, 0.6225], ["O", 0.7652, 0.5218, 0.0758], ["O", 0.5039, 0.7268, 0.8607], ["O", 0.5396, 0.4709, 0.7215], ["O", 0.2875, 0.1889, 0.2927], ["O", 0.6556, 0.0704, 0.1254], ["O", 0.3273, 0.2227, 0.0336], ["Zn", 0.5034, 0.9818, 0.1348], ["Zn", 0.9618, 0.1469, 0.1912], ["Zn", 0.1442, 0.2233, 0.3742], ["O", 0.8321, 0.718, 0.4622], ["O", 0.4462, 0.4438, 0.9548], ["Zn", 0.0125, 0.5067, 0.9095], ["Zn", 0.2981, 0.5223, 0.3593], ["Zn", 0.4308, 0.4879, 0.1204], ["O", 0.7776, 0.4482, 0.3], ["Zn", 0.9992, 0.5901, 0.6313], ["Zn", 0.8985, 0.1696, 0.778], ["Zn", 0.8336, 0.931, 0.8646], ["O", 0.2327, 0.6599, 0.2987], ["Zr", 0.5487, 0.1829, 0.4888], ["O", 0.9085, 0.3827, 0.4831], ["Zn", 0.1475, 0.4002, 0.178], ["O", 0.0059, 0.4616, 0.2247], ["O", 0.177, 0.1736, 0.5254], ["O", 0.9189, 0.3849, 0.9821], ["Zn", 0.2902, 0.3718, 0.9813], ["Zn", 0.4215, 0.9674, 0.7112], ["O", 0.2649, 0.493, 0.1137], ["O", 0.0929, 0.029, 0.2149], ["O", 0.3281, 0.7213, 0.0103], ["Zn", 0.6166, 0.4284, 0.344], ["Zn", 0.776, 0.9997, 0.4525], ["O", 0.1883, 0.0155, 0.9995], ["Zn", 0.809, 0.6897, 0.001], ["Zn", 0.6693, 0.7295, 0.4798], ["O", 0.9946, 0.5776, 0.4616], ["O", 0.9326, 0.2072, 0.628], ["O", 0.7122, 0.3442, 0.8235], ["O", 0.1895, 0.3886, 0.3442], ["O", 0.504, 0.0507, 0.3818], ["O", 0.146, 0.4047, 0.9196], ["Zn", 0.5529, 0.8986, 0.3717], ["Zn", 0.5756, 0.881, 0.9003], ["O", 0.1579, 0.4225, 0.5802], ["Zn", 0.4937, 0.6441, 0.3061], ["O", 0.7297, 0.6141, 0.8666], ["Zn", 0.0389, 0.0907, 0.5827], ["Zn", 0.6553, 0.8672, 0.6637], ["O", 0.0142, 0.4753, 0.7435], ["Zn", 0.09, 0.6906, 0.3976], ["Zn", 0.2966, 0.7818, 0.4123], ["Zn", 0.4847, 0.6885, 0.0131], ["O", 0.9848, 0.1685, 0.3594], ["Zn", 0.7784, 0.4643, 0.9138], ["O", 0.0493, 0.1554, 0.8433], ["O", 0.9509, 0.6555, 0.9177], ["Zn", 0.2888, 0.8804, 0.0302], ["Zn", 0.1759, 0.4309, 0.7602], ["O", 0.3125, 0.0627, 0.8058], ["Zn", 0.8732, 0.7767, 0.3149], ["Zn", 0.0348, 0.933, 0.0611], ["Zn", 0.2407, 0.5721, 0.5944], ["O", 0.7261, 0.8601, 0.9746], ["O", 0.4567, 0.7656, 0.408], ["O", 0.4441, 0.4657, 0.2867], ["Zr", 0.2269, 0.1273, 0.1317], ["Zn", 0.4977, 0.4608, 0.5565], ["Zr", 0.7463, 0.915, 0.1478], ["O", 0.2503, 0.9366, 0.4027], ["Zn", 0.2739, 0.31, 0.5686], ["O", 0.5921, 0.8718, 0.2138], ["O", 0.6485, 0.6105, 0.3582], ["O", 0.0292, 0.8241, 0.3411], ["O", 0.8269, 0.9407, 0.3017], ["O", 0.6586, 0.4341, 0.5137], ["Zn", 0.3533, 0.0416, 0.3304], ["O", 0.8022, 0.7446, 0.1634], ["O", 0.9278, 0.9778, 0.5173], ["O", 0.5338, 0.6237, 0.1448], ["Zn", 0.3886, 0.197, 0.7327], ["O", 0.9943, 0.9211, 0.8933], ["O", 0.279, 0.5827, 0.7587], ["Zn", 0.3312, 0.7349, 0.8286], ["Zr", 0.1453, 0.0132, 0.8296], ["Zn", 0.6826, 0.3758, 0.6669], ["O", 0.425, 0.3092, 0.4975], ["O", 0.8181, 0.2387, 0.1571], ["Zn", 0.6948, 0.6145, 0.1951], ["Zn", 0.6828, 0.1782, 0.2554], ["O", 0.0151, 0.7466, 0.6819], ["O", 0.5951, 0.7068, 0.625], ["Zr", 0.8128, 0.5334, 0.4684]]}, "run_times": ["r²SCAN and HSE06 on the channel's crystal in our DFT code (4 atoms): 11 s on 16 vCPUs (Intel Xeon).", "melt, quench and vibrations of the glass with PET-MAD, 6 runs (134 atoms): 2,871 to 3,085 s each on 4 vCPUs (AMD EPYC).", "r²SCAN relaxation of the glass in our DFT code, 6 runs (134 atoms): 192 to 820 s each on 16 vCPUs (AMD EPYC, Intel Xeon).", "levels of the glass in our DFT code, once with HSE06 and twice with dielectric-dependent PBE0, 6 runs (134 atoms): 472 to 1,155 s each on 16 vCPUs (AMD EPYC, Intel Xeon).", "melt and quench of the insulator on the channel with PET-MAD, 10 runs (318 atoms): 826 to 4,331 s each on 16 vCPUs (AMD EPYC, Intel Xeon).", "r²SCAN relaxation of the stack in our DFT code, 10 runs (408 atoms): 367 to 699 s each on 16 vCPUs (AMD EPYC, Intel Xeon)."]}